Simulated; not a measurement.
{"formula": "ZnPt2RhO6", "space_group": "Cmmm", "property": "electric field gradients and quadrupole couplings", "method": {"name": "r²SCAN", "program": "dft", "known_error": "In our tests on 74 crystals, none a known magnet or with a U, 83 quadrupole couplings lay typically 10% from the measured ones, but small ones can be far off, and in four salts with nearly degenerate d orbitals Fe's Mössbauer splittings were mostly 1.6 to 3 times too large."}, "notes": ["The gradients are for atoms at rest. Vzz is the tensor's principal value of largest size. A coupling is the size of eQVzz/h, for the isotope's tabulated quadrupole moment Q (Stone, IAEA, INDC(NDS)-0833, 2021). A site's number counts its element's sites in the structure's order.", "Spin–orbit coupling is left out, which can move the gradients at and beside Pt. In our tests it moved some heavy elements' by next to nothing, and Bi's in Bi₂Se₃ by over half.", "The gradients are those of the magnetic state, whose order, uneven filling of the orbitals or slight distortion can give a site a gradient or an asymmetry that the structure's symmetry forbids. Where it makes a site's atoms differ, the largest is given. An NQR line leaves out the hyperfine field of that order, which would split it.", "The remaining notes are on the crystal's structure and ground state.", "Without a U, r²SCAN can turn an insulating oxide or halide with moments into a metal.", "r²SCAN can give a metal moments that are too large, or that the real one lacks, and can choose the wrong order."], "caution": "Some of these results are doubtful; see the notes after them.", "structure": {"cell": {"a": 7.1, "b": 10.022, "c": 3.121}, "sites": [["Zn", "2a", 0, 0, 0], ["Pt", "4f", 0.25, 0.25, 0.5], ["Rh", "2b", 0.5, 0, 0], ["O", "4j", 0, 0.1487, 0.5], ["O", "8p", 0.2067, 0.3719, 0]], "relaxed_in": "r²SCAN", "starting_structure": "a calculated one from the Open Quantum Materials Database"}, "values": {"sites": {"Zn": {"Vzz_1e21_V_per_m2": 6.99, "asymmetry": 0.39, "Vzz_axis": "along a", "isotope": "67Zn", "quadrupole_coupling_size_MHz": 20.6, "highest_NQR_line_MHz": 6.02}, "Pt": {"Vzz_1e21_V_per_m2": null}, "Rh": {"Vzz_1e21_V_per_m2": 7.78, "asymmetry": 0.44}, "O1": {"Vzz_1e21_V_per_m2": -12.5, "asymmetry": 0.49, "isotope": "17O", "quadrupole_coupling_size_MHz": 7.72, "highest_NQR_line_MHz": 2.22}, "O2": {"Vzz_1e21_V_per_m2": -10.5, "asymmetry": 0.32, "isotope": "17O", "quadrupole_coupling_size_MHz": 6.48, "highest_NQR_line_MHz": 1.91}}}, "ground_state": {"method": "r²SCAN", "program": "dft", "energy_above_hull_meV_per_atom": 69, "magnetic_order": "ferromagnetic", "kind_of_order_is_decided_in_this_method": false}, "notes_on_the_results": {"notes": ["In 10²¹ V/m², Vzz comes out as +6.66 (asymmetry 0.14) at Pt. That isn't given as a value, since it's what is left of large parts that cancel, on which our codes have disagreed.", "At Rh, O1 and O2, a coarser mesh of k-points may change the gradient by up to a quarter, or by 0.04 × 10²¹ V/m² where it is small.", "The remaining notes are on the crystal's structure and ground state.", "The magnetic order is undecided, since the lowest states are too close to rank with confidence."]}, "run_times": {"this_property": ["r²SCAN single point with electric field gradients, 2 runs (10 atoms, spin-polarised): 41 s (1,620 k-points) and 68 s (3,328 k-points) on 16 vCPUs (AMD EPYC)."]}}